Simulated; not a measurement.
{"title": "SiHCl₃(g) → SiHCl₂* + Cl*, at the two atoms of one dimer (bare Si and bare Si) on otherwise H-covered 3C-SiC(001)-2×1", "sort": "dissociative adsorption", "process": "epitaxy on 3C-SiC from the vapour, or its doping, pretreatment or contamination", "equation": "SiHCl₃(g) → SiHCl₂* + Cl*", "surface": "H-covered 3C-SiC(001)-2×1: rows of dimers, eight to a cell, on the face that ends in Si. Each dangling bond bears H, except at the reacting site. The site is the two atoms of one dimer (Si and Si), which are bare. What it costs to uncover a site isn't counted. In the equation, * marks a group on the surface.", "molecules": ["trichlorosilane"], "series": [{"series": "dissociative adsorption, as the crystal changes (reaction: SiHCl₃(g) → SiHCl₂* + Cl*; face: (001)-2×1; cover of the other sites: H; site: the two atoms of one dimer)", "what_changes": "the crystal", "here": "3C-SiC, at the two atoms of one dimer (bare Si and bare Si)"}, {"series": "dissociative adsorption, as the reaction changes (crystal: 3C-SiC; face: (001)-2×1; cover of the other sites: H; at the two atoms of one dimer (bare Si and bare Si))", "what_changes": "the reaction", "here": "SiHCl₃(g) → SiHCl₂* + Cl*"}], "method": {"slab": "The slab has 7 atomic layers, and was built at the bulk's r²SCAN+rVV10 lattice constants. Its lowest two layers are held, as is the underside's ending of H on dimers. The top's reconstruction and cover were chosen, and weren't tested against others. For this record DFT relaxed all but the 48 held atoms of the slab's 142 (Si₆₄C₄₈H₃₀), in a periodic cell of 12.31 by 12.31 Å at 90° (1.52 nm²) that is 25 Å high.", "dft": "Plane-wave PAW DFT in our DFT code, with a cutoff of 510 eV (around which the plane waves fade out), a 2×2 mesh of k-points shifted from Γ by 0.5 and 0.5 of a step, Gaussian smearing of 0.02 eV and a dipole correction. Each gas is one molecule in a box, at the same cutoff. Structures were converged on r²SCAN+rVV10's own forces, to 0.03 eV/Å unless a doubt says otherwise, by our optimiser, in which a learned potential only chooses the next point. Each energy is then a single point with a search for lower electronic states, magnetic ones included. The values in HSE06-D3(BJ), rev-vdW-DF2 and RPBE are such single points on r²SCAN+rVV10's structures, and not those methods' own minima or saddles. RPBE has no dispersion term, so can put a state that dispersion binds, as it does a large adsorbed molecule, far too high.", "search": "Paths were searched with the potential PET-MAD (PET-MAD-S 1.6, learned from r²SCAN without spin), with D3(BJ) added. From 2 choices of reacting atoms it relaxed 125 poses with the bonds half made, tried to climb from 17 of them to saddles, and drove the bonds from 10 other starts, and found 5 paths, repeats included. 2 of the lowest paths were then tried in DFT. The record gives one that runs downhill from the gas if there is one, and otherwise the lowest, preferring those without side reactions. Each saddle has a negative curvature in DFT, and was followed down on both sides. A lower path, or another reaction altogether, may exist. Any barrier between the gas and the path's start wasn't searched for in DFT.", "zero_point_terms": "They are harmonic, from the vibrations of 13 atoms at and around the reacting bonds, with all the others held. Each is for r²SCAN+rVV10's own states, and needn't suit a method whose value is between others.", "warnings": "The optimiser's points go through the program's interface for dynamics, which can warn of a trajectory's energy whenever the search jumps to an unrelated structure. A real change of electronic state at a given structure shows against its single point, and is then listed as a doubt."}, "known_errors": ["This sort of step missed our check against measurements. Against 3 measured activation energies of hydrides' and HCl's sticking on Si(001) and Ge(001), with zero-point terms added and the lowest of our mechanisms for each, r²SCAN+rVV10 was off by 0.33 eV on average (98% of their mean size), and too low in each. On the same structures the error was 0.26 eV (77%) in HSE06-D3(BJ), 0.21 eV (62%) in rev-vdW-DF2, 0.19 eV (57%) in RPBE. An apparent activation energy of sticking is only a rough measure of the saddle's energy from the gas.", "In 94 random steps of this kind, a second search with two to four times the tries found a path more than 0.1 eV lower, or one with no barrier, in 6, where barriers averaged 1.0 eV. Six slower ones hadn't ended, and neither search can find a mechanism that wasn't among its routes.", "On our structures, mostly of non-metals, VASP's single points repeated 133 of r²SCAN+rVV10's barriers to 0.008 eV on average (1% of their mean size), and 159 reaction energies to 0.012 eV (1%). A finer k-mesh moved such values by under 0.01 eV on average (under 1%), and by 0.17 eV at most.", "Energies are electronic ones, extrapolated to no smearing, with no zero-point, thermal or entropy terms and no spin–orbit coupling. They hold for this slab and coverage, and the slab's size wasn't varied for this case."], "reacting_bonds": {"site_and_mechanism": "SiHCl₂ goes to a surface Si atom and Cl to the other", "bonds_to_form": ["Si143–Si11", "Cl144–Si12"], "bonds_to_break": ["Si143–Cl144"]}, "outcome": "One saddle was found on the path.", "values": [{"quantity": "barrier", "definition": "The energy of the saddle less that of the path's start.", "eV": {"r²SCAN+rVV10": 0.03, "HSE06-D3(BJ)": -0.01, "rev-vdW-DF2": 0.04, "RPBE": 0.09}, "agreement": "The slab's 3 methods with dispersion lie on both sides of zero, and span 0.05 eV.", "zero_point_term_to_add_eV": {"r²SCAN+rVV10": -0.01}}, {"quantity": "saddle's energy from the gas", "definition": "The energy of the saddle less that of the reactants apart. It's negative where the saddle lies below the gas's level.", "eV": {"r²SCAN+rVV10": -0.48, "HSE06-D3(BJ)": -0.77, "rev-vdW-DF2": -0.42, "RPBE": 0.38}, "agreement": "The slab's 3 methods with dispersion agree on the sign, and span 0.35 eV, or 73% of r²SCAN+rVV10's value. RPBE, without dispersion, has the opposite sign to r²SCAN+rVV10.", "zero_point_term_to_add_eV": {"r²SCAN+rVV10": 0.01}}, {"quantity": "reverse barrier", "definition": "The energy of the saddle less that of the path's end.", "eV": {"r²SCAN+rVV10": 2.46, "HSE06-D3(BJ)": 2.61, "rev-vdW-DF2": 2.25, "RPBE": 2.04}, "agreement": "The slab's 3 methods with dispersion span 0.36 eV, or 15% of r²SCAN+rVV10's value.", "zero_point_term_to_add_eV": {"r²SCAN+rVV10": -0.04}}, {"quantity": "largest rise", "definition": "Each method's own largest rise from one state to a later one, between the reactants and the products, among the states that it calculated. In r²SCAN+rVV10 it's from the path's start to the saddle.", "eV": {"r²SCAN+rVV10": 0.03, "HSE06-D3(BJ)": 0.0, "rev-vdW-DF2": 0.04, "RPBE": 0.38}, "agreement": "The slab's 3 methods with dispersion span 0.04 eV.", "zero_point_term_to_add_eV": {"r²SCAN+rVV10": -0.01}}, {"quantity": "adsorption energy", "definition": "The energy of the path's start less that of the reactants apart. It's negative where the gas binds, before it reacts. Only places near the reacting sites were searched.", "eV": {"r²SCAN+rVV10": -0.51, "HSE06-D3(BJ)": -0.77, "rev-vdW-DF2": -0.47, "RPBE": 0.29}, "agreement": "The slab's 3 methods with dispersion agree on the sign, and span 0.30 eV, or 59% of r²SCAN+rVV10's value. RPBE, without dispersion, has the opposite sign to r²SCAN+rVV10.", "zero_point_term_to_add_eV": {"r²SCAN+rVV10": 0.02}}, {"quantity": "reaction energy", "definition": "The energy of the path's end less that of the reactants apart. It's negative where the step releases energy. The product is the minimum in which this path ends, and may not be the lowest.", "eV": {"r²SCAN+rVV10": -2.95, "HSE06-D3(BJ)": -3.38, "rev-vdW-DF2": -2.68, "RPBE": -1.65}, "agreement": "The slab's 3 methods with dispersion agree on the sign, and span 0.70 eV, or 24% of r²SCAN+rVV10's value. RPBE, without dispersion, has the same sign as r²SCAN+rVV10.", "zero_point_term_to_add_eV": {"r²SCAN+rVV10": 0.06}}], "rate_constants": {"about": "log₁₀ of rates in s⁻¹ over one saddle at one site, by harmonic transition-state theory. Each takes its method's energies, and r²SCAN+rVV10's quantum vibrations of the atoms that the zero-point terms cover, with those under 50 cm⁻¹ raised to that. The spread is that of the methods with dispersion. It isn't the whole error, since tunnelling, other paths, anharmonic motion and the other atoms' entropy are left out. None is given where a barrier is too low for the theory, or from a molecule that the method binds by under 3kT. They haven't been checked against measurements, and aren't rates of growth or etching.", "tables": [{"of": "From the gas over the saddle. It's for a free site and an ideal gas at 1 Torr, and holds while adsorbed molecules mostly desorb again. None is given where they would mostly fill the site.", "rates": [{"celsius": 1100, "log10_per_second": {"r²SCAN+rVV10": 2.7, "HSE06-D3(BJ)": 3.7, "rev-vdW-DF2": 2.5, "RPBE": -0.5}, "spread_in_decades": 1.2}, {"celsius": 1350, "log10_per_second": {"r²SCAN+rVV10": 2.5, "HSE06-D3(BJ)": 3.4, "rev-vdW-DF2": 2.4, "RPBE": -0.1}, "spread_in_decades": 1.0}, {"celsius": 1600, "log10_per_second": {"r²SCAN+rVV10": 2.5, "HSE06-D3(BJ)": 3.2, "rev-vdW-DF2": 2.3, "RPBE": 0.1}, "spread_in_decades": 0.9}]}, {"of": "From the path's start over the saddle. The molecule can desorb instead, so this doesn't rank gases by how readily they react.", "rates": [{"celsius": 1100, "log10_per_second": {"r²SCAN+rVV10": null, "HSE06-D3(BJ)": null, "rev-vdW-DF2": 12.0, "RPBE": null}}, {"celsius": 1350, "log10_per_second": {"r²SCAN+rVV10": null, "HSE06-D3(BJ)": null, "rev-vdW-DF2": 12.0, "RPBE": null}}]}, {"of": "Backwards from the path's end over the saddle.", "rates": [{"celsius": 1100, "log10_per_second": {"r²SCAN+rVV10": 4.4, "HSE06-D3(BJ)": 3.9, "rev-vdW-DF2": 5.2, "RPBE": 6.0}, "spread_in_decades": 1.3}, {"celsius": 1350, "log10_per_second": {"r²SCAN+rVV10": 5.8, "HSE06-D3(BJ)": 5.3, "rev-vdW-DF2": 6.4, "RPBE": 7.1}, "spread_in_decades": 1.1}, {"celsius": 1600, "log10_per_second": {"r²SCAN+rVV10": 6.8, "HSE06-D3(BJ)": 6.4, "rev-vdW-DF2": 7.4, "RPBE": 8.0}, "spread_in_decades": 1.0}]}]}, "notes": ["HSE06-D3(BJ)'s values are less sure, since the program warned of the surface before the step (dispersion reference change)."], "states": {"about": "All of these are r²SCAN+rVV10's, unless a key names another method. An atom's number is its place in the cell, and a bonded neighbour is any atom within about 1.3 times the sum of the covalent radii, which at a saddle can be a mere contact. Energies count from the surface before the step, with any arriving gas far away. An imaginary wavenumber is from DFT's curvature along a direction that the optimiser's model gave, so its size is a lower limit. Stiff vibrations are the harmonic ones above 1300 cm⁻¹, of the atoms around the reacting bonds alone. Bader's charges are left out where their basins were doubtful, and on a slab with covalent bonds between like atoms, where their signs can mislead. Löwdin's are on another scale, and are too positive by the electrons that their orbitals miss, as their mean shows. A slab's gap and edges are those of the whole thin slab at its k-points, surface states and underside included, so they aren't the material's own. Those points omit Γ, so they can overstate even the slab's gap, and serve only to compare states. Where a molecule has no bound empty level, its LUMO is a state of its box. The dipole is the whole cell's, and is positive where its positive end is on top.", "in_order": [{"state": "the surface before the step", "is": "a minimum", "bonded_neighbours_Å": {"Si11": "C23 1.99, C27 1.99, Si12 2.37", "Si12": "C24 1.83, C28 1.83, Si11 2.37"}, "loewdin_charges_e": {"Si11": 0.19, "Si12": 0.81, "mean of all atoms": 0.04}, "gap_eV": {"r²SCAN+rVV10": 1.06, "HSE06-D3(BJ)": 1.6}, "band_edges_from_the_vacuum_eV": {"r²SCAN+rVV10": {"highest_filled": -4.86, "lowest_empty": -3.8}, "HSE06-D3(BJ)": {"highest_filled": -5.11, "lowest_empty": -3.51}}, "dipole_e_Å": 0.04}, {"state": "the arriving gas", "is": "a molecule of SiHCl₃", "lengths_Å": {"Si143–Cl144": 2.03}, "stiff_vibrations_per_cm": [2303], "bonded_neighbours_Å": {"Si143": "H147 1.47, Cl146 2.03, Cl144 2.03, Cl145 2.03", "Cl144": "Si143 2.03"}, "loewdin_charges_e": {"Si143": 1.09, "Cl144": -0.22, "mean of all atoms": 0.07}, "homo_lumo_gap_eV": {"r²SCAN+rVV10": 7.45, "HSE06-D3(BJ)": 8.21}}, {"state": "the path's start", "is": "a minimum", "energy_eV": -0.51, "lengths_Å": {"Si143–Si11": 3.61, "Cl144–Si12": 2.53, "Si143–Cl144": 2.11}, "stiff_vibrations_per_cm": [2340], "bonded_neighbours_Å": {"Si11": "C27 1.98, C23 1.98, Si12 2.36", "Si12": "C28 1.84, C24 1.84, Si11 2.36, Cl144 2.53", "Si143": "H147 1.46, Cl146 2.01, Cl145 2.03, Cl144 2.11", "Cl144": "Si143 2.11, Si12 2.53"}, "loewdin_charges_e": {"Si11": 0.13, "Si12": 0.78, "Si143": 1.05, "Cl144": -0.09, "mean of all atoms": 0.04}, "gap_eV": {"r²SCAN+rVV10": 1.6, "HSE06-D3(BJ)": 2.09}, "dipole_e_Å": 0.32}, {"state": "the saddle", "is": "a saddle", "energy_eV": -0.48, "lengths_Å": {"Si143–Si11": 3.25, "Cl144–Si12": 2.37, "Si143–Cl144": 2.17}, "angles_deg": {"Cl144–Si143–Si11": 80, "Si143–Cl144–Si12": 103}, "imaginary_wavenumber_per_cm": 71, "stiff_vibrations_per_cm": [2334], "bonded_neighbours_Å": {"Si11": "C27 1.97, C23 1.97, Si12 2.34", "Si12": "C28 1.84, C24 1.84, Si11 2.34, Cl144 2.37", "Si143": "H147 1.46, Cl146 2.02, Cl145 2.06, Cl144 2.17", "Cl144": "Si143 2.17, Si12 2.37"}, "loewdin_charges_e": {"Si11": 0.16, "Si12": 0.78, "Si143": 1.0, "Cl144": -0.06, "mean of all atoms": 0.04}, "gap_eV": {"r²SCAN+rVV10": 1.69, "HSE06-D3(BJ)": 2.17}, "dipole_e_Å": 0.15}, {"state": "the path's end", "is": "a minimum", "energy_eV": -2.95, "lengths_Å": {"Si143–Si11": 2.4, "Cl144–Si12": 2.06, "Si143–Cl144": 4.01}, "stiff_vibrations_per_cm": [2258], "bonded_neighbours_Å": {"Si11": "C23 1.89, C27 1.91, Si12 2.37, Si143 2.40", "Si12": "C28 1.87, C24 1.88, Cl144 2.06, Si11 2.37", "Si143": "H147 1.47, Cl146 2.05, Cl145 2.06, Si11 2.40", "Cl144": "Si12 2.06"}, "loewdin_charges_e": {"Si11": 0.47, "Si12": 0.84, "Si143": 0.76, "Cl144": -0.22, "mean of all atoms": 0.04}, "gap_eV": {"r²SCAN+rVV10": 2.49, "HSE06-D3(BJ)": 3.04}, "dipole_e_Å": -0.18}]}, "structures": {"about": "Positions in Å of the reacting groups and the atoms that hold them, with the vacuum along +z. The slab is periodic in its plane, so two bonded atoms may be printed a cell apart. The minima and saddles are r²SCAN+rVV10's.", "the path's start": "Si11 6.33 6.15 13.96; Si12 8.67 6.15 13.60; C23 6.17 4.60 12.75; C24 9.23 4.60 12.78; C27 6.17 7.71 12.75; C28 9.23 7.71 12.78; Si143 7.90 5.82 17.20; Cl144 9.58 6.13 15.96; Cl145 8.75 5.20 18.94; Cl146 6.99 7.59 17.51; H147 7.06 4.77 16.63", "the saddle": "Si11 6.38 6.15 13.94; Si12 8.70 6.16 13.61; C23 6.17 4.60 12.76; C24 9.23 4.60 12.77; C27 6.17 7.71 12.76; C28 9.23 7.71 12.77; Si143 7.57 5.76 16.94; Cl144 9.41 6.15 15.86; Cl145 8.46 5.21 18.71; Cl146 6.58 7.47 17.39; H147 6.90 4.55 16.47", "the path's end": "Si11 6.48 6.13 13.83; Si12 8.85 6.17 13.78; C23 6.17 4.60 12.76; C24 9.22 4.62 12.79; C27 6.15 7.69 12.80; C28 9.21 7.70 12.77; Si143 5.71 5.73 16.07; Cl144 9.66 6.28 15.67; Cl145 7.14 4.67 17.11; Cl146 5.35 7.46 17.12; H147 4.50 4.88 16.20"}, "run_times": ["relaxations with the learned potential PET-MAD and D3(BJ) (142 atoms): 204 s on 8 vCPUs (AMD EPYC).", "search for the step's paths with the learned potential PET-MAD and D3(BJ) (147 atoms): 2,964 s on 16 vCPUs (AMD EPYC).", "r²SCAN+rVV10 relaxation in our DFT code, with the learned potential PET-MAD choosing the steps, 4 runs (142 to 147 atoms): 79 to 285 s each on 16 vCPUs (AMD EPYC, Intel Xeon).", "r²SCAN+rVV10 single point in our DFT code, with a search for lower electronic states, 7 runs (142 to 147 atoms): 106 to 403 s each on 16 vCPUs (AMD EPYC, Intel Xeon).", "r²SCAN+rVV10 relaxation of a molecule in our DFT code, with the learned potential PET-MAD choosing the steps (5 atoms): 15 s on 8 vCPUs (AMD EPYC).", "r²SCAN+rVV10 single point of a molecule in our DFT code, with a search for lower electronic states (5 atoms): 18 s on 8 vCPUs (AMD EPYC).", "r²SCAN+rVV10 search for saddles and their ends in our DFT code, with the learned potential PET-MAD choosing the steps (147 atoms): 726 s on 16 vCPUs (AMD EPYC).", "rev-vdW-DF2 single point of a molecule in our DFT code, with a search for lower electronic states (5 atoms): 12 s on 8 vCPUs (AMD EPYC).", "RPBE single point of a molecule in our DFT code, with a search for lower electronic states (5 atoms): 7 s on 8 vCPUs (AMD EPYC).", "HSE06-D3(BJ) single point of a molecule in our DFT code, with a search for lower electronic states (5 atoms): 16 s on 8 vCPUs (AMD EPYC).", "rev-vdW-DF2 single point in our DFT code, with a search for lower electronic states (142 atoms): 104 s on 16 vCPUs (AMD EPYC).", "RPBE single point in our DFT code, with a search for lower electronic states (142 atoms): 100 s on 16 vCPUs (AMD EPYC).", "HSE06-D3(BJ) single point in our DFT code, with a search for lower electronic states (142 atoms): 22 s on one H100.", "rev-vdW-DF2 single points on 3 structures in our DFT code, with a search for lower electronic states (147 atoms): 571 s on 16 vCPUs (AMD EPYC 9755).", "RPBE single points on 3 structures in our DFT code, with a search for lower electronic states (147 atoms): 254 s on 16 vCPUs (Intel Xeon 6975P-C).", "HSE06-D3(BJ) single points on 3 structures in our DFT code, with a search for lower electronic states (147 atoms): 70 s on one H100.", "r²SCAN+rVV10 force constants by finite differences in our DFT code, 4 runs (142 to 147 atoms): 670 to 3,527 s each on 16 vCPUs (AMD EPYC, AMD EPYC 9755, Intel Xeon).", "r²SCAN+rVV10 force constants by finite differences in our DFT code (5 atoms): 65 s on 8 vCPUs (AMD EPYC)."]}